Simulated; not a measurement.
{"formula": "C16H17NO2S", "space_group": "P2_1", "property": "orbital make-up of the electronic states", "method": {"name": "r²SCAN+rVV10, with Löwdin's projections of the states", "program": "our DFT code", "known_error": "In our tests on 61 crystals, our DFT code and VASP agreed within 0.05 eV on a centre and 1 point on a share nine times in ten, but another choice of orbitals often changes a share by 10 to 60% of itself, and typically moves a centre by 0.1 eV, or by 0.3 for an early metal's d and 0.7 for a metal's p."}, "notes": ["Our DFT code projects the states on free atoms' orbitals, made orthogonal by Löwdin's method, and our own script averages over energy, so counts and shares are approximate.", "A shell's centre is the mean energy of the middle 80% of its filled states, over all its element's atoms, and its marks are the means around their 10% and 90% points. Its count includes its share of the bonds, so a formally empty shell has one too.", "Energies are from the valence-band top, and states are counted down to −12 eV. A shell may have gaps between its marks, so its centre is a mean and needn't be a level. Weight in a distant band can pull a mark far out, and the centre too.", "The shares of the highest filled and the lowest empty state are means over any states that are degenerate with them. Those within 0.3 eV can differ, since a flatter band nearby can outweigh that state.", "The rest of the states lies in shells that aren't named, such as most elements' outer s, or in no orbital, as between the atoms.", "The remaining notes are on the crystal's structure and ground state.", "In a crystal of molecules, the gap in r²SCAN+rVV10 was typically 35 to 45% narrower than by G₀W₀ in our tests."], "caution": "Some of these results are doubtful; see the notes after them.", "values": {"filled_shells": {"C 2p": {"electrons_per_atom": 2.9, "centre_eV": -4.18, "lower_mark_eV": -8.8, "upper_mark_eV": -0.6}, "H 1s": {"electrons_per_atom": 0.7, "centre_eV": -5.18, "lower_mark_eV": -9.7, "upper_mark_eV": -2.3}, "O 2p": {"electrons_per_atom": 4.8, "centre_eV": -3.24, "lower_mark_eV": -6.7, "upper_mark_eV": -1.4}, "N 2p": {"electrons_per_atom": 3.5, "centre_eV": -3.42, "lower_mark_eV": -9.1, "upper_mark_eV": -0.8}, "S 3p": {"electrons_per_atom": 1.5, "centre_eV": -6.85, "lower_mark_eV": -10.3, "upper_mark_eV": -3.7}}, "shares_within_0.3_eV_of_the_valence_band_top_percent": {"C 2p": 93, "N 2p": 2, "H 1s": 1, "O 2p": 1, "the rest": 1}, "shares_within_0.3_eV_of_the_conduction_band_bottom_percent": {"C 2p": 79, "S 3p": 4, "H 1s": 4, "O 2p": 3, "N 2p": 1, "the rest": 9}, "shares_of_the_highest_filled_state_percent": {"C 2p": 95, "H 1s": 2, "N 2p": 1, "O 2p": 1, "the rest": 1}, "shares_of_the_lowest_empty_state_percent": {"C 2p": 79, "H 1s": 5, "S 3p": 4, "O 2p": 2, "N 2p": 1, "the rest": 9}}, "structure": {"cell": {"a": 7.115, "b": 12.45, "c": 7.988, "beta": 102.8}, "sites": [["C", "2a", 0.0004, 0, 0.363], ["C", "2a", 0.0204, 0.2083, 0.9916], ["C", "2a", 0.0356, 0.5552, 0.4957], ["C", "2a", 0.0519, 0.0204, 0.6677], ["C", "2a", 0.1012, 0.2259, 0.1755], ["C", "2a", 0.1204, 0.9105, 0.3839], ["C", "2a", 0.1779, 0.9329, 0.6927], ["C", "2a", 0.2076, 0.8774, 0.5487], ["C", "2a", 0.2829, 0.9026, 0.8702], ["C", "2a", 0.3071, 0.2593, 0.2436], ["C", "2a", 0.3379, 0.3033, 0.555], ["C", "2a", 0.3726, 0.2318, 0.4308], ["C", "2a", 0.3946, 0.2789, 0.7287], ["C", "2a", 0.4652, 0.1348, 0.4831], ["C", "2a", 0.4769, 0.6104, 0.3431], ["C", "2a", 0.4872, 0.1819, 0.78], ["H", "2a", -0.0006, 0.2513, 0.2508], ["H", "2a", 0.0227, 0.0612, 0.7788], ["H", "2a", 0.1121, 0.2179, 0.9009], ["H", "2a", 0.1324, 0.7228, 0.0567], ["H", "2a", 0.1328, 0.6232, 0.5142], ["H", "2a", 0.1459, 0.8678, 0.2728], ["H", "2a", 0.1961, 0.9202, 0.9636], ["H", "2a", 0.267, 0.3792, 0.5146], ["H", "2a", 0.3018, 0.808, 0.5655], ["H", "2a", 0.3156, 0.346, 0.2242], ["H", "2a", 0.3231, 0.8179, 0.8779], ["H", "2a", 0.3668, 0.3355, 0.8237], ["H", "2a", 0.3977, 0.2197, 0.1681], ["H", "2a", 0.4156, 0.9498, 0.9073], ["H", "2a", 0.4035, 0.5351, 0.3032], ["H", "2a", 0.4683, 0.6618, 0.085], ["H", "2a", 0.4933, 0.0791, 0.3869], ["O", "2a", 0.1446, 0.4574, 0.9628], ["O", "2a", 0.267, 0.6151, 0.8302], ["N", "2a", 0.0744, 0.1148, 0.1081], ["S", "2a", 0.1075, 0.5458, 0.8434]], "relaxed_in": "r²SCAN+rVV10", "starting_structure": "a measured one from the Crystallography Open Database"}, "ground_state": {"method": "r²SCAN+rVV10", "program": "our DFT code", "energy_above_hull_meV_per_atom": 207, "magnetic_order": "none"}, "notes_on_the_results": {"notes": ["What a shell has below the lowest energy that is counted, as in the 2s bands of N, O and F, is left out, so its count can be short. That limit may run through a band here, so the marks and centres of S 3p may depend on it."]}, "run_times": {"this_property": ["Our DFT code, r²SCAN+rVV10 single point with density of states (74 atoms, 48 k-points, 280-point k-mesh for the density of states): 5.1 min on 16 vCPUs (AMD EPYC)."]}}